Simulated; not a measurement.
{"material": "amorphous SiO₂/largely crystalline HfO₂ with an oxide layer of Tm", "family": "dipole layers between amorphous silica and largely crystalline hafnia", "design": {"dopant": "Tm", "codopant": null, "share": 50}, "added_cations_1e14_per_cm2": {"Tm": 7.26}, "method": "Learned potentials made this structure. NEP89 quenched the two films, and PET-MAD relaxed them, and then, with every mass set to 25 u, melted the middle of the stack at 5000 K, held it at 3200 K for 4.5 ps, cooled it to 1400 K in 9 ps and then to 100 K, and relaxed it. r²SCAN in our DFT code at 500 eV (PAW, Γ point, dipole correction) then relaxed it for up to 12 steps, towards 0.12 eV/Å. Atoms tagged 0 stayed where the potentials put them, and those tagged 2 moved as one body. The undoped stacks' and crystalline oxides' values were calculated beforehand in our DFT code, with the same PAW files. A threshold shift is the vacuum step of a blank, which is the same stack with a layer of HfO₂, less this stack's. The learned potential is poor for open 4f shells, so it melted Lu in place of Tm, and only the DFT relaxation tells the two apart. There Tm is trivalent, with its 4f electrons held in the core, so their levels are left out of the gap.", "check_against_measurements": "This method missed its check: for six elements, differences between mean shifts were 0.32 V off, where 0.25 was allowed and predicting no change gives 0.44. That supports a large change's direction, and not its size. The other quantities are unchecked. No measured shift was compared for Tm.", "limits": "There is no silicon channel, gate metal or fixed charge, and the layer was put at the interface by hand. The potentials have no explicit long-range electrostatics. PET-MAD's energies favour large dipoles more than r²SCAN's do, so it probably exaggerates differences between layers. The slab's free faces can set its gap. The melt's height is fixed by an assumed volume for each oxide, which the added thickness mostly repeats.", "note": "This is one small glass. Its step scatters from glass to glass by 0.6 to 1.2 V, depending on the layer, so only the mean of many is a prediction. A state's shares are as our DFT code divides it among the atoms, and another division would give other shares.", "caution": "Some of these results are doubtful; see the notes after them.", "zero_of_the_shifts": "The blank only adds HfO₂ to HfO₂, which should shift nothing, yet its vacuum step lies 0.26 ± 0.05 V from that of the stack with no layer, for an unknown cause. So the zero of these shifts is unsure by about that much, and those from the blank were mostly more negative than the measured ones.", "threshold_shift_of_all_cells_V": {"mean": -0.266, "standard_error": 0.083, "cells": 126, "mean_from_the_stack_with_no_layer": -0.01}, "r2SCAN": {"vacuum_step_hafnia_less_silica_eV": -0.968, "slab_gap_eV": 4.268, "highest_filled_state_shares": {"O": 0.94, "Si": 0.0, "Hf": 0.05, "Tm": 0.01}, "lowest_empty_state_shares": {"O": 0.41, "Si": 0.0, "Hf": 0.59, "Tm": 0.0}, "threshold_shift_V": -0.938, "largest_force_left_eV_per_angstrom": 0.104, "dopants": {"Tm": {"effective_coordination_number": 5.11, "oxygen_bond_angstrom": 2.209, "share_of_its_oxygens_on_Si": 0.5, "share_of_its_oxygens_on_Hf": 0.62}}, "Si_O_Si_bridges": 40, "oxygens_on_one_Si": 16, "O_O_bonds": 0}, "structure_from_the_learned_potentials": {"cell_angstrom": [10.5, 10.5, 29.0], "elements": "O O O O O Si O Si O O O O Si O Si O Si O Si O O O O Si O Si Si Si O Si O O O Si O Si Si O Si Si O O Si O O Si O Si O O O O O O O Si Si O O O O Si O O O O O O Si O O Si O Hf O O O O Hf Hf O O Hf O O Hf O O Hf O Hf O O O O O Hf O Hf O O O O O O O Hf O O O Hf Hf Hf O O Hf O Hf Hf O O O Hf Hf Hf O O O O O O Hf Hf Hf O O Hf O O O O O O Hf O Tm Tm O O Tm Tm O O O O Tm O O O O O Tm Tm Tm", "tags": "00010111010101100110000000010110111000000010110111001100010111111011110112222121121122112121222212112222122121122112121222111122211211121111121211111111111111111111", "positions_angstrom": [[1.98, 3.914, 7.867], [7.871, 2.614, 7.985], [5.545, 5.747, 6.489], [4.906, 7.475, 9.954], [4.013, 0.08, 5.908], [9.867, 2.122, 10.136], [0.578, 5.126, 9.981], [7.104, 3.026, 13.744], [9.98, 6.447, 5.107], [3.177, 1.982, 15.29], [4.756, 4.007, 8.256], [2.735, 9.112, 14.923], [0.583, 4.335, 8.596], [6.808, 9.029, 10.313], [3.508, 7.794, 10.664], [0.914, 9.46, 8.846], [7.845, 2.907, 6.37], [5.312, 0.63, 16.084], [2.232, 10.318, 9.394], [8.814, 4.104, 5.848], [8.344, 1.584, 5.534], [6.611, 7.559, 8.166], [1.002, 4.284, 5.453], [5.262, 9.753, 6.525], [1.362, 9.98, 6.332], [8.335, 0.04, 6.056], [10.143, 5.045, 5.947], [4.674, 1.401, 14.845], [5.351, 8.254, 5.901], [4.098, 5.973, 15.55], [8.38, 2.574, 10.572], [2.798, 0.661, 8.16], [6.769, 6.561, 11.797], [7.098, 8.251, 11.743], [0.49, 2.707, 11.163], [9.176, 7.733, 5.745], [5.084, 4.227, 6.687], [10.095, 8.07, 7.042], [2.203, 3.553, 6.279], [0.196, 9.522, 7.398], [6.27, 3.27, 6.119], [4.989, 9.603, 8.112], [2.034, 2.265, 11.276], [9.394, 0.018, 7.312], [5.849, 2.477, 9.874], [4.579, 3.528, 9.796], [2.123, 1.965, 5.974], [1.326, 6.056, 11.073], [8.651, 8.391, 12.094], [4.905, 4.758, 10.829], [6.756, 10.362, 6.396], [8.835, 9.25, 5.128], [8.806, 10.016, 19.345], [1.955, 0.682, 10.741], [10.26, 2.956, 8.769], [2.582, 0.539, 6.561], [6.294, 7.138, 6.618], [3.186, 9.215, 9.992], [7.734, 7.048, 5.938], [2.518, 6.668, 10.153], [7.268, 4.684, 9.82], [6.46, 5.065, 11.18], [5.632, 2.509, 14.163], [1.879, 5.236, 12.305], [9.798, 0.548, 10.08], [10.331, 5.324, 7.55], [3.161, 2.921, 10.283], [0.461, 7.336, 11.605], [7.334, 3.055, 9.468], [6.833, 4.199, 12.532], [3.7, 4.014, 5.87], [5.794, 8.542, 9.126], [4.914, 4.694, 19.528], [1.77, 7.305, 22.365], [5.268, 0.622, 23.893], [0.02, 0.935, 22.067], [5.267, 3.429, 23.831], [0.095, 8.177, 17.878], [8.771, 2.055, 22.36], [1.687, 2.006, 16.832], [4.938, 7.32, 15.009], [1.768, 0.622, 23.888], [3.352, 3.515, 19.735], [10.336, 5.028, 14.122], [5.272, 8.682, 23.839], [5.271, 7.306, 22.37], [1.758, 7.949, 20.182], [2.983, 9.921, 18.19], [3.521, 9.971, 23.465], [7.289, 4.904, 18.718], [0.022, 9.973, 23.463], [8.822, 7.525, 20.268], [3.52, 0.936, 22.073], [8.77, 5.87, 23.89], [5.265, 5.868, 23.893], [7.024, 8.714, 21.888], [8.701, 1.031, 17.797], [0.02, 6.188, 22.071], [4.392, 8.831, 13.802], [5.472, 7.411, 20.186], [1.768, 5.869, 23.886], [3.52, 6.189, 22.07], [1.766, 3.429, 23.826], [7.019, 6.19, 22.078], [8.156, 1.872, 13.516], [3.513, 3.459, 21.876], [0.017, 4.718, 23.455], [3.842, 7.311, 18.077], [0.02, 8.709, 21.885], [1.589, 4.463, 19.309], [0.232, 3.149, 19.788], [3.516, 4.719, 23.457], [5.269, 2.055, 22.364], [4.271, 0.347, 13.637], [6.926, 1.821, 18.263], [7.021, 9.972, 23.469], [5.098, 2.208, 20.198], [1.769, 2.054, 22.357], [6.824, 3.312, 19.694], [1.773, 8.68, 23.834], [8.768, 3.431, 23.829], [0.015, 3.46, 21.872], [3.642, 8.606, 19.529], [7.099, 8.767, 19.72], [10.356, 8.636, 19.762], [5.447, 9.84, 19.431], [7.018, 3.463, 21.878], [7.02, 0.94, 22.079], [8.772, 8.681, 23.842], [2.534, 6.177, 15.809], [3.305, 2.427, 18.035], [7.018, 4.72, 23.462], [5.726, 6.17, 18.407], [8.978, 7.72, 16.588], [0.126, 1.831, 18.238], [8.775, 0.623, 23.89], [9.513, 4.225, 15.723], [1.79, 2.097, 20.333], [5.24, 5.453, 16.589], [7.581, 4.158, 14.859], [9.024, 2.205, 16.171], [3.528, 8.713, 21.883], [8.737, 2.559, 20.139], [8.771, 7.308, 22.37], [7.187, 7.722, 17.994], [10.276, 9.446, 11.259], [2.0, 0.411, 13.961], [2.346, 2.355, 12.842], [9.332, 5.76, 16.876], [9.298, 0.539, 14.707], [1.964, 8.109, 16.635], [4.238, 4.991, 14.262], [0.796, 0.685, 15.646], [1.013, 3.601, 15.986], [6.217, 8.779, 12.95], [4.828, 0.873, 18.121], [3.524, 8.013, 12.252], [8.609, 9.986, 16.497], [0.075, 7.99, 15.326], [8.112, 7.116, 14.774], [0.148, 10.286, 13.106], [2.148, 4.267, 14.08], [6.495, 5.922, 14.213], [9.963, 7.044, 13.594]]}, "structure_after_r2SCAN": {"cell_angstrom": [10.5, 10.5, 29.0], "elements": "O O O O O Si O Si O O O O Si O Si O Si O Si O O O O Si O Si Si Si O Si O O O Si O Si Si O Si Si O O Si O O Si O Si O O O O O O O Si Si O O O O Si O O O O O O Si O O Si O Hf O O O O Hf Hf O O Hf O O Hf O O Hf O Hf O O O O O Hf O Hf O O O O O O O Hf O O O Hf Hf Hf O O Hf O Hf Hf O O O Hf Hf Hf O O O O O O Hf Hf Hf O O Hf O O O O O O Hf O Tm Tm O O Tm Tm O O O O Tm O O O O O Tm Tm Tm", "tags": "00010111010101100110000000010110111000000010110111001100010111111011110112222121121122112121222212112222122121122112121222111122211211121111121211111111111111111111", "positions_angstrom": [[1.98, 3.914, 7.867], [7.871, 2.614, 7.985], [5.545, 5.747, 6.489], [4.935, 7.491, 9.951], [4.013, 0.08, 5.908], [9.871, 2.116, 10.129], [0.582, 5.135, 9.972], [7.19, 2.976, 13.704], [9.98, 6.447, 5.107], [3.269, 1.91, 15.207], [4.756, 4.007, 8.256], [2.785, 9.076, 14.828], [0.583, 4.335, 8.596], [6.84, 9.026, 10.313], [3.541, 7.77, 10.674], [0.914, 9.46, 8.846], [7.845, 2.907, 6.37], [5.32, 0.379, 15.909], [2.239, 10.315, 9.403], [8.814, 4.104, 5.848], [8.344, 1.584, 5.534], [6.611, 7.559, 8.166], [1.002, 4.284, 5.453], [5.262, 9.753, 6.525], [1.362, 9.98, 6.332], [8.335, 0.04, 6.056], [10.143, 5.045, 5.947], [4.735, 1.302, 14.734], [5.351, 8.254, 5.901], [4.214, 5.908, 15.516], [8.374, 2.53, 10.568], [2.798, 0.661, 8.16], [6.778, 6.526, 11.77], [7.135, 8.199, 11.724], [0.487, 2.707, 11.156], [9.176, 7.733, 5.745], [5.084, 4.227, 6.687], [10.095, 8.07, 7.042], [2.203, 3.553, 6.279], [0.196, 9.522, 7.398], [6.27, 3.27, 6.119], [4.989, 9.603, 8.112], [2.037, 2.29, 11.258], [9.394, 0.018, 7.312], [5.841, 2.457, 9.868], [4.584, 3.521, 9.791], [2.123, 1.965, 5.974], [1.392, 6.037, 11.042], [8.703, 8.267, 12.016], [4.926, 4.741, 10.825], [6.756, 10.362, 6.396], [8.835, 9.25, 5.128], [8.907, 9.775, 19.312], [1.982, 0.697, 10.739], [10.26, 2.956, 8.769], [2.582, 0.539, 6.561], [6.294, 7.138, 6.618], [3.146, 9.184, 10.015], [7.734, 7.048, 5.938], [2.606, 6.605, 10.132], [7.284, 4.653, 9.805], [6.482, 5.028, 11.171], [5.738, 2.424, 14.154], [1.904, 5.204, 12.278], [9.828, 0.547, 10.032], [10.331, 5.324, 7.55], [3.148, 2.944, 10.251], [0.573, 7.345, 11.561], [7.332, 3.026, 9.468], [6.878, 4.142, 12.498], [3.7, 4.014, 5.87], [5.814, 8.553, 9.129], [5.062, 4.407, 19.411], [1.893, 7.019, 22.27], [5.39, 0.336, 23.798], [0.142, 0.649, 21.972], [5.389, 3.143, 23.736], [0.207, 8.033, 17.798], [8.893, 1.768, 22.265], [1.788, 1.919, 16.724], [5.011, 7.296, 15.038], [1.89, 0.336, 23.793], [3.492, 3.231, 19.642], [10.419, 4.963, 14.111], [5.394, 8.396, 23.744], [5.394, 7.02, 22.275], [1.872, 7.649, 20.102], [3.086, 9.563, 18.077], [3.643, 9.684, 23.37], [7.437, 4.613, 18.6], [0.144, 9.686, 23.368], [8.946, 7.257, 20.171], [3.642, 0.65, 21.978], [8.893, 5.583, 23.795], [5.388, 5.582, 23.798], [7.146, 8.428, 21.793], [8.828, 0.882, 17.819], [0.142, 5.902, 21.976], [4.486, 8.805, 13.814], [5.621, 7.116, 20.099], [1.891, 5.582, 23.791], [3.642, 5.903, 21.975], [1.889, 3.143, 23.731], [7.142, 5.904, 21.983], [8.263, 1.841, 13.477], [3.636, 3.172, 21.781], [0.14, 4.432, 23.36], [4.007, 6.996, 18.006], [0.142, 8.423, 21.79], [1.744, 4.198, 19.212], [0.371, 2.917, 19.702], [3.638, 4.433, 23.362], [5.391, 1.768, 22.269], [4.313, 0.311, 13.479], [6.981, 1.56, 18.168], [7.144, 9.686, 23.374], [5.2, 1.916, 20.102], [1.891, 1.768, 22.262], [6.92, 3.043, 19.591], [1.896, 8.394, 23.739], [8.891, 3.144, 23.734], [0.137, 3.174, 21.777], [3.767, 8.277, 19.439], [7.221, 8.528, 19.645], [10.47, 8.385, 19.691], [5.542, 9.556, 19.355], [7.14, 3.177, 21.783], [7.142, 0.653, 21.984], [8.894, 8.395, 23.747], [2.637, 6.063, 15.757], [3.43, 2.144, 17.948], [7.14, 4.433, 23.367], [5.896, 5.907, 18.318], [9.074, 7.62, 16.525], [0.294, 1.612, 18.16], [8.897, 0.337, 23.795], [9.592, 4.133, 15.699], [1.912, 1.843, 20.244], [5.423, 5.308, 16.446], [7.682, 4.103, 14.806], [9.095, 2.108, 16.201], [3.651, 8.426, 21.788], [8.855, 2.251, 19.978], [8.894, 7.022, 22.276], [7.306, 7.505, 17.907], [10.28, 9.401, 11.186], [2.049, 0.357, 13.819], [2.367, 2.362, 12.814], [9.424, 5.667, 16.83], [9.358, 0.456, 14.692], [2.054, 8.037, 16.547], [4.338, 4.99, 14.173], [0.872, 0.642, 15.525], [1.091, 3.537, 15.961], [6.315, 8.744, 12.965], [4.934, 0.581, 18.012], [3.615, 7.976, 12.26], [8.729, 9.866, 16.49], [0.177, 7.922, 15.258], [8.203, 7.067, 14.724], [0.158, 10.204, 13.046], [2.21, 4.273, 14.083], [6.566, 5.863, 14.19], [10.048, 6.975, 13.533]]}, "notes_on_the_results": {"known_limit": "Where our DFT code holds a lanthanide's 4f shell in the core, it uses pslibrary's PAW files with an added f projector. That projector was set by agreement with VASP, so a repeat in VASP isn't wholly independent. "}, "run_times": ["melt and quench of 2 cells with the learned potential PET-MAD, 64 runs (164 atoms): 2,026 to 4,630 s each on 4 vCPUs (AMD EPYC, Intel Xeon).", "r²SCAN relaxation in our DFT code, 127 runs (164 atoms): 117 to 1,345 s each on 16 vCPUs (AMD EPYC, Intel Xeon).", "HSE06 single point in our DFT code, 4 runs (164 atoms): 503 to 930 s each on 16 vCPUs (AMD EPYC, Intel Xeon)."]}